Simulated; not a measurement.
{"formula": "Ag8ZnGa6", "space_group": "R-3", "property": "optical response and colour of a metal", "method": {"name": "r²SCAN", "program": "dft", "known_error": "In our tests on 21 metals, its reflectance near 633 nm missed the measured one by 4 percentage points in the median, but by 19 to 28 in copper, TiN and AuAl₂, and in an earlier test by 38 in VN."}, "notes": ["The spectrum is that of independent particles, without local fields or spin–orbit coupling. The free electrons' damping isn't calculated, but taken as 0.1 eV. The transitions between bands are smeared by 0.1 eV, and their lifetimes, which would smooth peaks and dips, are left out.", "A reflectance is a flat surface's at normal incidence, and the colour is that of its mirror reflection in daylight. They and ε are means over polarisations. The film is free-standing and has that mean ε, and the sunlight is AM1.5G. The sphere is far smaller than the wavelength, and a value for a range is a mean over photon energy.", "r²SCAN puts the filled d bands of Ag too high, so any transitions from them begin too low, in a true metal by some tenths of an eV.", "The lowest plasmon is taken as the first energy at which ε₁ rises through zero with an ε₂ under 2, or under 5 if that zero is sharp. The strongest peak of energy loss can lie far higher. Over 8 eV ε₁ often grazes zero, so the plasmon can be many eV wide, and another zero could have counted. Its energy hasn't been tested against measurement."], "structure": {"cell": {"a": 7.213, "c": 17.819}, "sites": [["Ag", "6c", 0, 0, 0.2587], ["Ag", "18f", 0.0248, 0.241, 0.1247], ["Zn", "3a", 0, 0, 0], ["Ga", "18f", 0.0609, 0.8199, 0.3939]], "relaxed_in": "r²SCAN", "starting_structure": "a calculated one from the Alexandria database"}, "values": {"unscreened_plasma_energy_of_free_electrons_eV": 4.45, "least_unscreened_plasma_energy_over_polarisations_eV": 4.19, "polarisation_of_plasmon_and_onset": "none, as they are those of the mean ε", "lowest_plasmon_eV": 10.77, "interband_onset_eV": null, "reflectance_percent": {"450 nm": 69, "550 nm": 72, "633 nm": 73, "650 nm": 74}, "permittivity_at_633_nm": {"ε1": -18, "ε2": 23}, "interband_ε2": {"0.5 eV": 143, "0.75 eV": 78, "1 eV": 56, "1.25 eV": 48, "1.5 eV": 36, "2 eV": 22, "3 eV": 10, "5 eV": 3.8}, "plasmonic_quality_−ε1/ε2_at_633_nm": 0.8, "colour_CIELAB": {"L*": 88, "a*": 1, "b*": 2, "C*": 2}, "sunlight_absorbed_by_an_opaque_piece_percent": 26, "daylight_through_a_10_nm_film_percent": 20, "width_of_hyperbolic_range_eV": 0.0, "absorption_of_a_small_sphere_in_water_um2_per_um3": {"400 to 700 nm": 12, "700 to 1350 nm": 2.9}, "mean_interband_ε2_from_800_to_2500_nm": 65}, "ground_state": {"method": "r²SCAN", "program": "dft", "energy_above_hull_meV_per_atom": 70, "magnetic_order": "none"}, "notes_on_the_results": {"notes": ["The free electrons' plasma energy is 4.45 eV (4.6 across c and 4.2 along c). With the transitions between bands, the lowest plasmon lies at 10.77 eV, where the mean ε₁ rises through zero and ε₂, with the free electrons' part, is 1.3.", "The mean ε₂ of the transitions between bands is already over 1 at 0.3 eV, the lowest energy that is looked at, so no onset is given. A clear window, in which it stays under 1 just above the plasmon, is looked for only where the plasmon lies under 5 eV.", "The absorption of a small sphere of it in water has no strong, clear peak between 0.5 and 5 eV, but rises to 139 μm² per μm³ by 5 eV. The sphere's plasmon needs ε₁ near −3.5 and a small ε₂."]}, "run_times": {"this_property": ["r²SCAN single point with independent-particle optics (15 atoms, 6×6×6 k-mesh, 201 bands, k·p interpolation between the k-points): 54 s on 16 vCPUs (Intel Xeon)."]}}